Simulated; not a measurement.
{"material": "ZrO2 with Y on 12.5% of the cation sites and Nb on 12.5% of the cation sites, stress-free", "wanted": "its permittivity, stiffness and piezoelectric constants", "series": ["Fluorite oxides with 4 Y on cation sites and 4 Nb on cation sites, in a cell of 32 formula units, stress-free: the host changes", "ZrO2 with 4 X on cation sites and 4 Nb on cation sites, in a cell of 32 formula units, stress-free: the element X changes", "ZrO2 with n Y on cation sites and n Nb on cation sites, in a cell of 32 formula units, stress-free: the number n changes"], "method": "Plane-wave PAW DFT in our DFT code, at 0 K, in a neutral periodic cell of 32 formula units, Zr24Y4Nb4O64, with a smooth cutoff centred at 570 eV (510 in HSE06). Structures were searched with the learned potential PET-MAD, and relaxed on the forces of r²SCAN+rVV10. The cations are in one fixed quasi-random arrangement. The search for the tetragonal phase leans against forms in which Hf and Zr lose their eighth bond, so such a form can lie lower. The cell's edges are relaxed and its angles held, but for the monoclinic one. Values in r²SCAN, PBEsol, LDA and HSE06 are each relaxed again in that functional, on its own lattice. Gaps are between the last filled and the first empty level on four k-points that include Γ, after a search for lower electronic states. Optical permittivities and Born charges are by perturbation theory, on k-points that our DFT code refines. The ions' harmonic response, the stiffness and the Berry phases are by finite differences on the k-point (¼, ¼, ¼), and in HSE06 on those four points.", "definitions": "Permittivities are relative and at fixed strain, stiffnesses are at fixed field, and piezoelectric constants are the proper ones. All are those of one domain, with no part from moving walls, hopping defects or a change of phase. Axes 1, 2 and 3 are x, y and z, which lie along or near each cell's a, b and c. In the polar phase a is the long axis, and c points along the polarisation as counted from the fluorite structure. The tetragonal phase has a cell like the fluorite's, and its fourfold axis is that of its largest shift, which is usually a. d33f is along c, with the plane across it clamped. A mean is a third of the trace. The effective polar frequency is that at which one vibration with all the Born charges' strength would give the ions' part of the permittivity. The shifts are means along axis 3, for a field or a strain along it, and linearity is tested only there. Coordinations are Hoppe's effective ones.", "known_errors": ["Mean errors of r²SCAN+rVV10 against measurements at room temperature, with marks that were set beforehand: monoclinic and polar fluorites' static permittivity, 17% on 4 values (mark 25%); bulk yttria-stabilised zirconia's static permittivity, 21% on 4 values (mark 20%) and 44% on 1 change with doping, which misses; doped tetragonal and cubic films' static permittivity, 41% on 6 values (mark 25%), which misses; yttria-stabilised zirconia's optical permittivity, 9% on 1 value (mark 10%).", "For HfO2 and its alloys alone, the sizes were off by these amounts: static permittivity −31 to +145% (8 values).", "For ZrO2 and its alloys alone, the sizes were off by these amounts: static permittivity −11 to +27% (6 values); optical permittivity +9% (1 value).", "Laboratories differ by up to about half on these permittivities. Stiffnesses, piezoelectric constants, strained films and uncompensated vacancies weren't checked against measurements.", "Against denser k-meshes, in one or two doped cells, the semilocal permittivities, stiffnesses and e33 moved by 0.2% at most, and the shears' e by under 2%, but the one k-point splits tetragonal HfO2's two equal principal values by up to 6%.", "In 16 polar cells VASP, along our DFT code's patterns of shifts, differed on average by 2.9% in the ions' part of ε33, 3.7% in e33 and 0.6% in C33.", "In 3 doped hafnias, the standard deviation between two or three quasi-random arrangements was 0 to 2% in the monoclinic phase's mean static permittivity, 1 to 5% in the polar one's, 18 to 39% in the tetragonal one's and 7 to 43% in e33.", "In 5 doped zirconias, the standard deviation between two or three quasi-random arrangements was 0 to 1% in the monoclinic phase's mean static permittivity, 1 to 10% in the polar one's, 2 to 7% in the tetragonal one's and 3 to 32% in e33."], "phases": {"polar orthorhombic (Pca2₁)": {"mean_static_permittivity": {"r²SCAN+rVV10": 27.5, "r²SCAN": 29.1, "PBEsol": 28.8, "LDA": 26.4, "HSE06": 28.8}, "static_permittivity_11_22_33": {"r²SCAN+rVV10": [22.8, 29.5, 30.4], "r²SCAN": [23.1, 31.2, 33.0], "PBEsol": [24.2, 31.6, 30.6], "LDA": [22.7, 28.8, 27.8], "HSE06": [22.3, 30.5, 33.6]}, "mean_optical_permittivity": {"r²SCAN+rVV10": 5.12, "r²SCAN": 5.08, "PBEsol": 5.59, "LDA": 5.59, "HSE06": 4.71}, "e33_C_per_m2": {"r²SCAN+rVV10": -2.07, "r²SCAN": -2.08, "PBEsol": -1.84, "LDA": -2.01, "HSE06": -2.23}, "e31_C_per_m2": {"r²SCAN+rVV10": -2.34, "r²SCAN": -2.99, "PBEsol": -2.08, "LDA": -1.5, "HSE06": -3.55}, "e32_C_per_m2": {"r²SCAN+rVV10": -2.22, "r²SCAN": -2.44, "PBEsol": -1.99, "LDA": -1.79, "HSE06": -2.61}, "e15_C_per_m2": {"r²SCAN+rVV10": -0.33, "r²SCAN": -0.43, "PBEsol": -0.32, "LDA": -0.21, "HSE06": -0.51}, "e24_C_per_m2": {"r²SCAN+rVV10": 0.83, "r²SCAN": 0.82, "PBEsol": 0.87, "LDA": 0.87, "HSE06": 0.68}, "d33_pm_per_V": {"r²SCAN+rVV10": -3.6, "r²SCAN": -3.1, "PBEsol": -3.2, "LDA": -4.2, "HSE06": -3.6}, "d31_pm_per_V": {"r²SCAN+rVV10": -5.1, "r²SCAN": -9.2, "PBEsol": -4.4, "LDA": -1.5, "HSE06": -15.0}, "d32_pm_per_V": {"r²SCAN+rVV10": -3.3, "r²SCAN": -3.5, "PBEsol": -3.0, "LDA": -2.7, "HSE06": -3.4}, "d15_pm_per_V": {"r²SCAN+rVV10": -4.1, "r²SCAN": -6.0, "PBEsol": -4.2, "LDA": -2.4, "HSE06": -8.5}, "d24_pm_per_V": {"r²SCAN+rVV10": 10.3, "r²SCAN": 10.6, "PBEsol": 11.5, "LDA": 10.6, "HSE06": 8.9}, "d33f_pm_per_V": {"r²SCAN+rVV10": -5.99, "r²SCAN": -6.04, "PBEsol": -5.45, "LDA": -5.75, "HSE06": -6.54}, "C11_C22_C33_GPa": {"r²SCAN+rVV10": [321, 361, 346], "r²SCAN": [277, 353, 349], "PBEsol": [319, 353, 339], "LDA": [369, 375, 349], "HSE06": [240, 358, 357]}, "C23_C13_C12_GPa": {"r²SCAN+rVV10": [115, 90, 122], "r²SCAN": [111, 74, 99], "PBEsol": [117, 96, 125], "LDA": [127, 118, 153], "HSE06": [108, 55, 80]}, "C44_C55_C66_GPa": {"r²SCAN+rVV10": [81, 78, 116], "r²SCAN": [78, 68, 107], "PBEsol": [76, 74, 111], "LDA": [82, 85, 123], "HSE06": [80, 60, 104]}, "Hill_bulk_and_shear_moduli_GPa": {"r²SCAN+rVV10": [186, 100], "r²SCAN": [168, 94], "PBEsol": [187, 95], "LDA": [209, 103], "HSE06": [151, 91]}, "gap_eV": {"r²SCAN+rVV10": 3.5, "r²SCAN": 3.53, "PBEsol": 3.08, "LDA": 3.07, "HSE06": 4.73}, "lattice_constants_A": {"r²SCAN+rVV10": [5.283, 5.075, 5.102], "r²SCAN": [5.304, 5.087, 5.118], "PBEsol": [5.268, 5.064, 5.09], "LDA": [5.22, 5.029, 5.048], "HSE06": [5.292, 5.072, 5.104]}, "what_explains_them_in_r²SCAN+rVV10": {"volume_per_cation_site_A3": 34.19, "density_g_per_cm3": 5.98, "by_element": {"Y": {"coordination": 6.7, "bond_A": 2.261, "bader_charge_e": 2.25, "mean_born_charge_e": 4.03, "shift_against_O_pm_per_MV_per_cm": 1.14, "shift_against_O_pm_per_percent_of_strain": -1.9}, "Zr": {"coordination": 6.7, "bond_A": 2.146, "bader_charge_e": 2.69, "mean_born_charge_e": 5.4, "shift_against_O_pm_per_MV_per_cm": 1.05, "shift_against_O_pm_per_percent_of_strain": -1.38}, "Nb": {"coordination": 6.2, "bond_A": 2.033, "bader_charge_e": 2.87, "mean_born_charge_e": 6.28, "shift_against_O_pm_per_MV_per_cm": 1.06, "shift_against_O_pm_per_percent_of_strain": -1.47}, "O": {"coordination": 3.3, "bond_A": 2.135, "bader_charge_e": -1.33, "mean_born_charge_e": -2.67}}, "largest_shear_stress_that_the_held_shape_leaves_GPa": 0.3, "anions'_mean_polar_shift_A": 0.282, "effective_polar_frequency_per_cm": 289, "ions'_part_of_the_permittivity_33": {"linear": 25.4, "between fields of ±1 MV/cm": 25.4}, "with_the_ions_clamped": {"e33_C_per_m2": 0.65, "C33_GPa": 417}, "ions'_part_of_e33_C_per_m2": {"linear": -2.72, "between strains of ±0.5%": -2.72}}}, "tetragonal (P4₂/nmc)": {"mean_static_permittivity": {"r²SCAN+rVV10": 35.6, "r²SCAN": 37.4, "PBEsol": 38.3, "LDA": 36.0, "HSE06": 36.2}, "static_permittivity's_principal_values": {"r²SCAN+rVV10": [22.7, 40.5, 43.5], "r²SCAN": [22.4, 44.1, 45.8], "PBEsol": [24.8, 43.1, 46.9], "LDA": [25.4, 37.2, 45.4], "HSE06": [22.8, 42.3, 43.5]}, "mean_optical_permittivity": {"r²SCAN+rVV10": 5.07, "r²SCAN": 5.04, "PBEsol": 5.55, "LDA": 5.57, "HSE06": 4.7}, "Hill_bulk_and_shear_moduli_GPa": {"r²SCAN+rVV10": [192, 63]}, "gap_eV": {"r²SCAN+rVV10": 3.75, "r²SCAN": 3.77, "PBEsol": 3.32, "LDA": 3.27, "HSE06": 4.96}, "lattice_constants_A": {"r²SCAN+rVV10": [5.124, 5.198, 5.108], "r²SCAN": [5.134, 5.222, 5.119], "PBEsol": [5.113, 5.175, 5.095], "LDA": [5.074, 5.114, 5.055], "HSE06": [5.119, 5.2, 5.103]}, "share_of_Hf_and_Zr_with_eight_bonds_of_those_that_vacancies_allow": {"r²SCAN+rVV10": 1.0, "r²SCAN": 1.0, "PBEsol": 1.0, "LDA": 1.0, "HSE06": 1.0}, "what_explains_them_in_r²SCAN+rVV10": {"volume_per_cation_site_A3": 34.01, "density_g_per_cm3": 6.012, "by_element": {"Y": {"coordination": 7.8, "bond_A": 2.313, "bader_charge_e": 2.27, "mean_born_charge_e": 4.06, "shift_against_O_pm_per_MV_per_cm": 1.28}, "Zr": {"coordination": 6.7, "bond_A": 2.156, "bader_charge_e": 2.7, "mean_born_charge_e": 5.47, "shift_against_O_pm_per_MV_per_cm": 1.53}, "Nb": {"coordination": 4.3, "bond_A": 1.914, "bader_charge_e": 2.83, "mean_born_charge_e": 5.97, "shift_against_O_pm_per_MV_per_cm": 1.85}, "O": {"coordination": 3.1, "bond_A": 2.132, "bader_charge_e": -1.33, "mean_born_charge_e": -2.68}}, "largest_shear_stress_that_the_held_shape_leaves_GPa": 0.2, "anions'_mean_tetragonal_shift_along_a_b_c_A": [0.12, 0.24, 0.08], "effective_polar_frequency_per_cm": 247, "ions'_part_of_the_permittivity_33": {"linear": 38.2, "between fields of ±1 MV/cm": 38.4}}}, "monoclinic (P2₁/c)": {"mean_static_permittivity": {"r²SCAN+rVV10": 21.3, "r²SCAN": 21.5, "PBEsol": 22.1, "LDA": 20.8, "HSE06": 20.7}, "static_permittivity's_principal_values": {"r²SCAN+rVV10": [16.9, 22.6, 24.5], "r²SCAN": [17.3, 22.6, 24.8], "PBEsol": [17.7, 23.1, 25.5], "LDA": [16.6, 21.8, 24.0], "HSE06": [16.9, 21.4, 23.8]}, "mean_optical_permittivity": {"r²SCAN+rVV10": 4.98, "r²SCAN": 4.92, "PBEsol": 5.4, "LDA": 5.41, "HSE06": 4.56}, "Hill_bulk_and_shear_moduli_GPa": {"r²SCAN+rVV10": [147, 86]}, "gap_eV": {"r²SCAN+rVV10": 3.34, "r²SCAN": 3.32, "PBEsol": 2.88, "LDA": 2.91, "HSE06": 4.5}, "lattice_constants_A": {"r²SCAN+rVV10": [5.288, 5.134, 5.249], "r²SCAN": [5.346, 5.164, 5.236], "PBEsol": [5.303, 5.138, 5.225], "LDA": [5.236, 5.091, 5.198], "HSE06": [5.346, 5.162, 5.205]}, "what_explains_them_in_r²SCAN+rVV10": {"angles_deg": [90.0, 90.0, 98.9], "volume_per_cation_site_A3": 35.19, "density_g_per_cm3": 5.812, "by_element": {"Y": {"coordination": 6.7, "bond_A": 2.249, "bader_charge_e": 2.23, "mean_born_charge_e": 3.96, "shift_against_O_pm_per_MV_per_cm": 0.51}, "Zr": {"coordination": 6.7, "bond_A": 2.143, "bader_charge_e": 2.68, "mean_born_charge_e": 5.34, "shift_against_O_pm_per_MV_per_cm": 0.63}, "Nb": {"coordination": 6.4, "bond_A": 2.042, "bader_charge_e": 2.87, "mean_born_charge_e": 6.3, "shift_against_O_pm_per_MV_per_cm": 0.63}, "O": {"coordination": 3.3, "bond_A": 2.137, "bader_charge_e": -1.32, "mean_born_charge_e": -2.64}}, "largest_shear_stress_that_the_held_shape_leaves_GPa": 0.8, "effective_polar_frequency_per_cm": 334, "ions'_part_of_the_permittivity_33": {"linear": 17.5, "between fields of ±1 MV/cm": 17.5}}}}, "changes": {"from": "ZrO2, stress-free", "the polar phase's mean static permittivity": {"r²SCAN+rVV10": 2.5, "r²SCAN": 3.3, "PBEsol": 2.4, "LDA": 1.9, "HSE06": 4.0, "methods_agree_on_the_sign": "yes"}, "the polar phase's e33, in C/m²": {"r²SCAN+rVV10": -0.41, "r²SCAN": -0.6, "PBEsol": -0.28, "LDA": -0.23, "HSE06": -0.82, "methods_agree_on_the_sign": "yes"}, "the polar phase's d33 with its plane clamped, in pm/V": {"r²SCAN+rVV10": -1.56, "r²SCAN": -2.14, "PBEsol": -1.16, "LDA": -0.99, "HSE06": -2.98, "methods_agree_on_the_sign": "yes"}, "the tetragonal phase's mean static permittivity": {"r²SCAN+rVV10": -13.1, "r²SCAN": -19.4, "PBEsol": -13.2, "LDA": -4.2, "HSE06": -16.1, "methods_agree_on_the_sign": "yes"}, "the monoclinic phase's mean static permittivity": {"r²SCAN+rVV10": 1.5, "r²SCAN": 1.4, "PBEsol": 1.5, "LDA": 1.3, "HSE06": 1.5, "methods_agree_on_the_sign": "yes"}}, "r²SCAN+rVV10_structure_of_the_polar_phase": {"cell_A": [[10.566, 0.0, 0.0], [0.0, 10.149, 0.0], [0.0, 0.0, 10.203]], "fractional_positions": {"Y": "0.9889 0.9936 0.9962; 0.5116 0.7573 0.7464; 0.4843 0.4951 0.4974; 0.2380 0.2543 0.0029", "Zr": "0.9827 0.9933 0.4988; 0.0116 0.7571 0.7464; 0.0107 0.7587 0.2476; 0.9868 0.4930 0.9987; 0.9844 0.4937 0.5004; 0.0160 0.2585 0.7481; 0.0172 0.2584 0.2522; 0.7634 0.9910 0.7525; 0.7652 0.9914 0.2496; 0.7362 0.7616 0.0027; 0.7321 0.7619 0.5004; 0.7669 0.4917 0.2448; 0.7346 0.2563 0.9991; 0.7363 0.2576 0.4983; 0.4833 0.9861 0.0015; 0.4851 0.9938 0.5035; 0.5168 0.7593 0.2516; 0.4861 0.4918 0.0008; 0.5134 0.2583 0.7497; 0.2633 0.9899 0.7509; 0.2625 0.9904 0.2487; 0.2364 0.7553 0.0011; 0.2342 0.7623 0.5031; 0.2341 0.2601 0.5028", "Nb": "0.7668 0.4904 0.7500; 0.5186 0.2562 0.2483; 0.2674 0.4890 0.7548; 0.2650 0.4925 0.2508", "O": "0.8641 0.8473 0.8689; 0.8824 0.8584 0.6234; 0.8653 0.8582 0.3743; 0.8769 0.8505 0.1281; 0.9327 0.5834 0.8116; 0.8137 0.5907 0.5804; 0.9324 0.5924 0.3226; 0.8182 0.5898 0.0681; 0.8587 0.3622 0.8701; 0.8859 0.3592 0.6239; 0.8627 0.3606 0.3744; 0.8878 0.3579 0.1221; 0.9230 0.0977 0.8115; 0.8145 0.0921 0.5664; 0.9297 0.0930 0.3229; 0.8075 0.0921 0.0735; 0.6227 0.8937 0.8791; 0.6340 0.9066 0.6215; 0.6154 0.8982 0.3734; 0.6306 0.8935 0.1268; 0.6901 0.6406 0.8192; 0.5681 0.6765 0.5532; 0.6829 0.6570 0.3169; 0.5678 0.6588 0.0662; 0.6151 0.3949 0.8718; 0.6456 0.3961 0.6289; 0.6103 0.3826 0.3636; 0.6374 0.3910 0.1220; 0.6761 0.1577 0.8248; 0.5646 0.1671 0.5687; 0.6799 0.1613 0.3153; 0.5606 0.1630 0.0803; 0.3622 0.8605 0.8791; 0.3757 0.8635 0.6203; 0.3658 0.8619 0.3735; 0.3859 0.8447 0.1244; 0.4216 0.5832 0.8268; 0.3099 0.5974 0.5900; 0.4235 0.5917 0.3048; 0.3110 0.5813 0.0743; 0.3654 0.3612 0.8690; 0.3769 0.3554 0.6287; 0.3555 0.3597 0.3662; 0.3959 0.3580 0.1328; 0.4288 0.0948 0.8262; 0.3181 0.0946 0.5712; 0.4370 0.1067 0.3212; 0.3212 0.0753 0.0783; 0.1205 0.8779 0.8681; 0.1305 0.8964 0.6222; 0.1128 0.8864 0.3742; 0.1400 0.8841 0.1286; 0.1818 0.6425 0.8181; 0.0636 0.6639 0.5643; 0.1853 0.6467 0.3179; 0.0628 0.6621 0.0646; 0.1162 0.3956 0.8721; 0.1376 0.4009 0.6289; 0.1170 0.3963 0.3782; 0.1372 0.4093 0.1352; 0.1715 0.1495 0.8169; 0.0642 0.1659 0.5667; 0.1830 0.1551 0.3267; 0.0660 0.1666 0.0861"}}, "run_times": ["one phase's search with PET-MAD, and its r²SCAN+rVV10 relaxations in our DFT code, 3 runs (96 atoms): 230 to 352 s each on 4 vCPUs (AMD EPYC).", "one phase's search with PET-MAD, and its r²SCAN+rVV10 relaxations in our DFT code, 3 runs (96 atoms): 185 to 224 s each on 8 vCPUs (AMD EPYC).", "r²SCAN+rVV10 relaxations and responses to fields and strains, for 3 phases, in our DFT code (96 atoms): 2,028 s on 16 vCPUs (AMD EPYC).", "the phases relaxed again in r²SCAN, in our DFT code, with steps from PET-MAD (96 atoms): 188 s on 4 vCPUs (AMD EPYC).", "r²SCAN relaxations and responses to fields and strains, for 3 phases, in our DFT code (96 atoms): 1,010 s on 16 vCPUs (AMD EPYC).", "the phases relaxed again in PBEsol, in our DFT code, with steps from PET-MAD (96 atoms): 190 s on 4 vCPUs (AMD EPYC).", "PBEsol relaxations and responses to fields and strains, for 3 phases, in our DFT code (96 atoms): 1,108 s on 16 vCPUs (AMD EPYC).", "the phases relaxed again in LDA, in our DFT code, with steps from PET-MAD (96 atoms): 146 s on 4 vCPUs (AMD EPYC).", "LDA relaxations and responses to fields and strains, for 3 phases, in our DFT code (96 atoms): 664 s on 16 vCPUs (AMD EPYC).", "HSE06 relaxations and responses to fields and strains, for 3 phases, in our DFT code (96 atoms): 365 s on one H200."]}